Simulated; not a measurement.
{"formula": "BaSrOTe", "space_group": "P4/nmm", "property": "band gap under pressure", "method": {"name": "r²SCAN+rVV10, from cells of slightly less and more volume with the shape and atoms relaxed, at 0 K", "program": "dft", "known_error": "In our tests of r²SCAN on nine mostly stiff crystals without moments, the gap's dE/d ln V was on average 1.0 eV from the measured one and its dE/dP 7 meV per GPa, though a soft crystal's error per GPa can be many times that."}, "notes": ["The slopes leave out spin–orbit coupling, which can change them.", "The remaining notes are on the crystal's structure and ground state.", "The gap in r²SCAN+rVV10 is typically 20 to 30% too narrow, by our tests.", "With spin–orbit coupling a gap in r²SCAN+rVV10 is usually too narrow, so it needn't be nearer the real one than the gap without."], "structure": {"origin_choice": 2, "cell": {"a": 4.876, "c": 9.832}, "sites": [["Ba", "2c", 0.25, 0.25, 0.3284], ["Sr", "2a", 0.75, 0.25, 0], ["O", "2c", 0.25, 0.25, 0.0764], ["Te", "2c", 0.25, 0.25, 0.706]], "relaxed_in": "r²SCAN+rVV10", "starting_structure": "a calculated one from the Open Quantum Materials Database"}, "values": {"gap_slope_with_pressure_meV_per_GPa": -72.6, "gap_slope_with_log_volume_eV": 3.13, "least_direct_gap_slope_with_log_volume_eV": 2.99, "hydrostatic_bulk_modulus_GPa": 43.1}, "ground_state": {"method": "r²SCAN+rVV10", "program": "dft", "energy_above_hull_meV_per_atom": 46, "band_gap_eV": 1.92, "band_gap_with_spin_orbit_eV": 1.78, "magnetic_order": "none"}, "notes_on_the_results": {"notes": ["With 2% less and more volume (steps of 0.02 in ln V), and the shape and atoms relaxed, the pressure changes by +0.90 and −0.82 GPa, which is a bulk modulus of 43.1 GPa. Each 1% of volume changes a by 0.27% and c by 0.46%.", "The r²SCAN+rVV10 gap changes by −66 meV when squeezed and by +59 meV when stretched, so dE/d ln V is 3.13 eV and dE/dP is −72.6 meV per GPa.", "The least direct gap changes by −63 meV when squeezed and by +57 meV when stretched, so its dE/d ln V is 2.99 eV and its dE/dP is −69.5 meV per GPa."]}, "run_times": {"this_property": ["r²SCAN+rVV10 relaxation in a fixed cell, 5 runs (8 atoms, 192 k-points): from 7 s (2 steps) to 11 s (5 steps) on 16 vCPUs (AMD EPYC), summing to 44 s.", "r²SCAN+rVV10 single point with band energies, 3 runs (8 atoms, 75 k-points, bands at 23 k-points): 10 to 12 s each on 4 vCPUs (AMD EPYC), summing to 33 s.", "Together these used 14 vCPU-minutes."]}}